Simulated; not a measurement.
{"formula": "BaMnSi", "space_group": "Cmcm", "property": "one free layer's structure and bands, and the energy to peel it off the crystal", "method": {"name": "r²SCAN+rVV10", "program": "dft", "known_error": "Layers with moments or a Hubbard U are all but untested against measurement, and in our tests of r²SCAN+rVV10 on others its exfoliation energies lay within the wide scatter of measurements for three crystals and 35% under the one measurement for a fourth, and of gapless layers only graphene has been compared, whose work function it put 0.3 eV too low."}, "notes": ["The layer's values leave out spin–orbit coupling.", "The free layer keeps the order of spins that it has within the crystal, and no other was tried.", "r²SCAN can give a metal moments that the real one lacks, so the layer's may be false, and so may the bands that it has with them.", "The layer was relaxed with about 14 Å of vacuum between its images, keeping its symmetry, and wasn't tested for distortions or unstable vibrations. Its cell is converged to about 0.3% by its stress, with any steps made between relaxations in fixed cells.", "The space group and the ground state are the bulk crystal's, as are the sizes of the errors in the later notes, though their warnings about the method hold for the layer too.", "The remaining notes are on the crystal's structure and ground state.", "r²SCAN+rVV10 can give a metal moments that are too large, or that the real one lacks, and can choose the wrong order.", "r²SCAN's large moments on Mn made several metals' volumes over 5% too large in our tests."], "caution": "Some of these results are doubtful; see the notes after them.", "values": {"exfoliation_energy_meV_per_Å2": 22.8, "exfoliation_energy_meV_per_atom": 70, "exfoliation_energy_from_a_better_stacking_meV_per_Å2": 27.0, "layer_band_gap_eV": 0.0, "layer_states_at_fermi_level_per_eV_per_atom": 0.26, "layer_band_overlap_eV": 0.12, "layer_work_function_eV": 2.21, "layer_magnetic_order": "antiferromagnetic", "layer_thickness_between_outermost_nuclei_Å": 5.5, "layer_strain_when_freed_percent": {"least": -0.3, "greatest": 0.3}, "layer_spacing_in_the_crystal_Å": 9.84, "shortest_contact_between_layers_Å": 4.82}, "structure": {"free_layer": {"layer_group_in_its_standard_setting": "p4/nmm", "cell": {"a": 4.276, "b": 4.276, "gamma": 90.0}, "columns": ["element", "x", "y", "height_Å", "moment_within_its_sphere_μB"], "atoms": [["Ba", 0.5, 0.5, -2.748, 0.0], ["Ba", 0.0, 0.0, 2.748, 0.0], ["Mn", 0.0, 0.5, 0.0, -3.75], ["Mn", 0.5, 0.0, 0.0, 3.75], ["Si", 0.0, 0.0, -1.378, 0.0], ["Si", 0.5, 0.5, 1.378, 0.0]], "relaxed_in": "r²SCAN+rVV10"}, "bulk_crystal": {"cell": {"a": 4.262, "b": 19.686, "c": 4.29}, "sites": [["Ba", "4c", 0, 0.1096, 0.25], ["Mn", "4c", 0, 0.7498, 0.25], ["Si", "4c", 0, 0.3171, 0.25]], "relaxed_in": "r²SCAN+rVV10", "starting_structure": "a calculated one from the Alexandria database"}}, "ground_state": {"method": "r²SCAN+rVV10", "program": "dft", "energy_above_hull_meV_per_atom": 34, "magnetic_order": "antiferromagnetic"}, "notes_on_the_results": {"notes": ["Those differ slightly, which adds to the error of any difference between the runs, and can by itself fail a check.", "By an estimate from runs of rigid layers, the crystal would gain 4.2 meV/Å² by sliding its layers to another stacking.", "The layer's bands overlap only slightly, and the method makes gaps too narrow, so the real layer may have one.", "The shortest contact between the crystal's layers is Ba–Ba, which may be partly a chemical bond, unlike those in the van der Waals crystals of our tests.", "The remaining notes are on the crystal's structure and ground state.", "The crystal lies 34 meV per atom above another structure of this formula, one from our own calculations in space group P4/nmm."]}, "run_times": {"this_property": ["r²SCAN+rVV10 single point, 13 runs (6 atoms, 1,183 k-points, spin-polarised): 38 s to 2.2 min each on 16 vCPUs (Intel Xeon), summing to 18 min.", "r²SCAN+rVV10 single point (6 atoms, 169 k-points, spin-polarised, cell with vacuum): 50 s on 16 vCPUs (Intel Xeon).", "r²SCAN+rVV10 single point (6 atoms, 169 k-points, spin-polarised, cell with vacuum): 2.9 min on 4 vCPUs (Intel Xeon).", "r²SCAN+rVV10 relaxation in a fixed cell, 2 runs (6 atoms, 169 k-points, spin-polarised, cell with vacuum): 59 s (3 steps) and 65 s (4 steps) on 16 vCPUs (Intel Xeon).", "r²SCAN+rVV10 single point with band energies, 2 runs (6 atoms, 169 k-points, spin-polarised, cell with vacuum): 26 s (bands at 77 k-points) and 94 s (bands at 239 k-points) on 16 vCPUs.", "r²SCAN+rVV10 single point with band energies, 2 runs (6 atoms, 169 k-points, spin-polarised, cell with vacuum): 2.9 min (bands at 7 k-points) and 3.0 min (bands at 10 k-points) on 4 vCPUs (Intel Xeon).", "Together these used 6.7 vCPU-hours."]}}